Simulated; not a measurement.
{"formula": "SrReH9", "space_group": "P6_3/mmc", "property": "spin–orbit splittings at the band edges", "method": {"name": "r²SCAN with spin–orbit coupling", "program": "dft", "known_error": "In our tests on 11 semiconductors with no atom heavier than tellurium, r²SCAN's split-off energies were typically 5% under the measured ones (in Carrier and Wei, arXiv:cond-mat/0403409), while its gaps are usually too narrow, and its spin splittings have had only one test against measurement (Sakano et al., arXiv:1205.3005)."}, "notes": ["The bands, and so the gap, were made self-consistent with spin–orbit coupling, with no atom moved.", "The crystal has an inversion, which with time reversal keeps every level twofold, so no band's spins are split.", "The remaining notes are on the crystal's structure and ground state.", "The gap in r²SCAN is typically 20 to 30% too narrow, by our tests.", "With spin–orbit coupling a gap in r²SCAN is usually too narrow, so it needn't be nearer the real one than the gap without."], "caution": "Some of these results are doubtful; see the notes after them.", "values": {"r²SCAN_gap_without_the_coupling_eV": 4.15, "r²SCAN_gap_with_the_coupling_eV": 3.88, "valence_top_at": "Γ", "conduction_bottom_at": "Γ", "valence_spin_splitting_meV": 0, "valence_spin_splitting_coefficient_α_eV_Å": 0, "conduction_spin_splitting_meV": 0, "conduction_spin_splitting_coefficient_α_eV_Å": 0}, "structure": {"cell": {"a": 5.006, "c": 9.219}, "sites": [["Sr", "2a", 0, 0, 0], ["Re", "2c", "1/3", "2/3", 0.25], ["H", "6h", 0.1426, 0.2852, 0.25], ["H", "12k", 0.4724, 0.9448, 0.1203]], "relaxed_in": "r²SCAN", "starting_structure": "a guess, made by putting other elements into another crystal's structure, and relaxing or resizing it with learned potentials"}, "ground_state": {"method": "r²SCAN", "program": "dft", "energy_above_hull_meV_per_atom": 0, "magnetic_order": "none"}, "notes_on_the_results": {"notes": ["Without the coupling, the valence edge at Γ has three levels within 682 meV. With it, the second pair of levels there lies 292 meV lower than the first, and the third 1.15 eV lower. The closest fit to one threefold level has a split-off energy of 778 meV. That doesn't count as a value, since levels so far apart may be unrelated, and fit by chance.", "Without the coupling, the conduction edge isn't a threefold level that lies clear of the other bands, so it gets no split-off energy."]}, "run_times": {"this_property": ["r²SCAN+SOC single point with band energies (22 atoms, 75 k-points, with a search for the band edges over many further k-points): 6 s on 16 vCPUs (Intel Xeon)."]}}